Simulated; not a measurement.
{"formula": "Ti2IrAu2", "space_group": "Cmmm", "property": "magnetic ordering temperature, exchange couplings and magnons", "method": {"name": "r²SCAN linear response, with a classical Monte Carlo", "program": "The DFT code and UppASD 6.0.2"}, "notes": ["The spins are turned slightly, with all the electrons free to relax, and the energy is mapped on E = −Σ J e·e over pairs of unit vectors, so a positive J favours parallel spins.", "The Curie–Weiss temperature is much rougher than an ordering temperature, and can have the wrong sign where couplings compete.", "A coupling's neighbours are the number of such pairs that an atom of its first site has, on average.", "The values leave out spin–orbit coupling.", "The remaining notes are on the crystal's structure and ground state.", "r²SCAN can give a metal moments that are too large, or that the real one lacks, and can choose the wrong order."], "caution": "Some of these results are doubtful; see the notes after them.", "values": {"neel_temperature_K": 182, "mean_field_temperature_K": 291, "curie_weiss_temperature_K": 184, "model_keeps_the_order": true, "magnon_bandwidth_meV": 492, "fastest_magnon_speed_km_per_s": 26, "mean_spins_with_what_they_induce_μB": {"Ti": 0.64}, "chief_couplings": [{"pair": "Ti–Ti", "distance_Å": 2.89, "neighbours": 4, "spins": "parallel", "J_meV": 19.2}, {"pair": "Ti–Ti", "distance_Å": 3.5, "neighbours": 1, "spins": "opposed", "J_meV": -2.7}, {"pair": "Ti–Ti", "distance_Å": 4.09, "neighbours": 4, "spins": "parallel", "J_meV": -2.6}, {"pair": "Ti–Ti", "distance_Å": 5.38, "neighbours": 4, "spins": "opposed", "J_meV": -1.3}, {"pair": "Ti–Ti", "distance_Å": 5.79, "neighbours": 4, "spins": "parallel", "J_meV": -0.9}, {"pair": "Ti–Ti", "distance_Å": 6.47, "neighbours": 8, "spins": "parallel", "J_meV": -0.7}, {"pair": "Ti–Ti", "distance_Å": 10.43, "neighbours": 8, "spins": "parallel", "J_meV": 0.16}, {"pair": "Ti–Ti", "distance_Å": 10.43, "neighbours": 8, "spins": "opposed", "J_meV": -0.06}]}, "structure": {"cell": {"a": 2.895, "b": 19.839, "c": 2.891}, "sites": [["Ti", "4i", 0, 0.0882, 0], ["Ir", "2c", 0.5, 0, 0.5], ["Au", "4j", 0, 0.3128, 0.5]], "relaxed_in": "r²SCAN", "starting_structure": "a calculated one from the Alexandria database"}, "ground_state": {"method": "r²SCAN", "program": "dft", "energy_above_hull_meV_per_atom": 93, "magnetic_order": "antiferromagnetic"}, "notes_on_the_results": {"notes": ["In this calculation it is a metal.", "All of one atom's couplings add up to: Ti +75.3 meV. In such a sum each counts as positive where it favours this order. The model fades them out between 12 and 24 Å, and each sum is of the faded ones, though the chief couplings are given whole. In the model, parallel spins lie 14 meV per spin above this order, with the structure held.", "In the model this order is stable against every small turn, so no spiral, canting or other order lies lower.", "Moments this small change their size as they turn, which the model leaves out, so the temperatures may be wrong by a factor of two or more.", "The magnons are from linear spin-wave theory without anisotropy. The higher magnons would be broadened by the electrons' spin flips. The model holds these small moments at a fixed size, so its magnons may be far off.", "The response is on a k-mesh of 560 points, with a smearing of 0.1 eV.", "A metal's distant couplings converge slowly. In our test on 142 metals of up to 16 atoms, by the force theorem, a k-mesh 1.5 times as fine, with the couplings faded out by 36 Å, changed the mean-field temperature by a median 1%. It changed those stiffnesses and magnon speeds that we would give as values by a median 3%, and one in ten by over 14%, and it reversed the order's stability against small turns in 9 of the metals."]}, "run_times": {"this_property": ["r²SCAN single point (10 atoms, 84 k-points, spin-polarised, light settings): 32 s on 4 vCPUs (Intel Xeon).", "r²SCAN single point with exchange couplings (10 atoms, 560 k-points, spin-polarised): 43 min on 16 vCPUs (Intel Xeon).", "UppASD, classical Heisenberg Monte Carlo temperature scan with the model's ground state and spin waves (4 spins and 2,798 couplings per cell, supercells of some thousands of spins): 11 min on 4 vCPUs (Intel Xeon).", "Together these used 12 vCPU-hours."]}}